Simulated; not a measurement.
{"formula": "MoTe2", "space_group": "P6_3/mmc", "property": "a dopant's or impurity's charge states, levels and formation energy", "of": {"defect": "interstitial Li"}, "series": ["Guests between the atoms in MoTe2 (P6_3/mmc)", "Li between the atoms in different crystals"], "results": {"r²SCAN+rVV10": {"method": {"name": "r²SCAN+rVV10 supercell at one k-point, searched from several starting structures in PBEsol, corrected for its size, and set against HSE06's band edges, with the energies of the states that are stable or nearly so from a larger supercell of 114 atoms at four k-points", "program": "VASP 6.6.1 for the supercells and the alignment of the band edges, and our DFT code for the host's permittivities, gap in HSE06 and competing phases, with our own scripts for the search, the relaxations and the size correction", "known_error": "As it's run here, against 10 measured levels of interstitials (all in Si or Ge), this method was 0.08 eV off on average, or 7% of the gap (18% at worst), where guessing mid-gap is 27% off. Any that it didn't find in the gap (2) count as at its edge. That passed our mark. The tests of the method as it's run here weren't blind: the calculation, and our rules for which values count, were refined after results on those cases had been seen, though nothing was fitted to them. Formation energies were checked only for 8 interstitial 3d metals in Si, and were 0.43 eV (16%) from measured ones on average, and mostly too low.", "formation_energies": "They are VASP's, all lowered by 0.03 eV, which is our DFT code's difference from it on single points at a charge of +1, each with its own elements. That is because VASP's PAW files here are lighter."}, "values": {"host_band_gap_in_HSE06_eV": 1.19, "stable_charges": [1, 0], "transition_levels": [{"charges": "+1/0", "rests_on": "a hydrogen-like model with r²SCAN's band mass", "above_valence_band_eV": 1.16, "below_conduction_band_eV": 0.03, "kind": "shallow donor"}], "formation_energy_with_fermi_level_at_valence_band_top_eV": {"+1": 0.31, "0": 1.47, "-1": 3.21}, "formation_energy_with_fermi_level_in_mid_gap_eV": 0.9, "growth_for_these_energies": {"favours_the_defect": "most", "chemical_potentials_from_elements_at_0_K_eV": {"Li": -1.59}, "in_equilibrium_with": ["solid Mo₃Te₄ from the Materials Project", "solid Li₂Te from the Materials Project"]}}, "bader_charges": {"method": "Bader's partition of r²SCAN+rVV10's density in our DFT code, on VASP's structures and spins, in units of e. They are usually much smaller than formal charges.", "by_the_cell's_charge": {"+1": {"guest": 0.88, "nearest_neighbours": [{"element": "Te", "count": 6, "mean_charge": -0.46, "in_the_perfect_crystal": -0.34}]}}}, "second_code": {"method": "Our DFT code repeated the stable states in r²SCAN+rVV10 as single points on VASP's structures and spins, with its own PAW files and its own energies of the elements. It then searched each for a lower electronic state, with the spin free and the atoms held. The structures, the band edges, any change in a larger supercell and any hydrogen-like estimate are taken from the first calculation, so those aren't checked.", "formation_energy_from_the_elements_in_mid_gap": {"VASP_eV": -0.66, "dft_eV": -0.69, "difference_as_percent": -3.9}, "search_by_charge": {"+1": "It found no state more than 0.05 eV lower."}}}, "HSE06": {"method": {"name": "HSE06 supercell at one k-point, with the atoms relaxed from where r²SCAN+rVV10 left them after a search in PBEsol, and corrected for its size, with r²SCAN+rVV10's changes of energy in a larger supercell of 114 atoms at four k-points", "program": "Our DFT code, after the semilocal runs in VASP 6.6.1, with our own scripts for the search, the relaxations and the size correction", "known_error": "As it's run here, against 9 measured levels of interstitials (all in Si or Ge), this method was 0.13 eV off on average, or 12% of the gap (28% at worst), where guessing mid-gap is 26% off. Any that it didn't find in the gap (2) count as at its edge. That missed our pass mark, since it lacked over a fifth of the levels. It gave no value for 1 more. The tests of the method as it's run here weren't blind: the calculation, and our rules for which values count, were refined after results on those cases had been seen, though nothing was fitted to them."}, "values": {"host_band_gap_eV": 1.21, "stable_charges": [1, 0], "transition_levels": [{"charges": "+1/0", "above_valence_band_eV": 0.97, "below_conduction_band_eV": 0.24, "doubt": "One of its states may have a widely spread carrier, so it is less sure"}]}}, "DD-RSH-CAM": {"method": {"name": "DD-RSH-CAM supercell at one k-point, with the atoms relaxed from where r²SCAN+rVV10 left them after a search in PBEsol, and corrected for its size, with r²SCAN+rVV10's changes of energy in a larger supercell of 114 atoms at four k-points", "program": "Our DFT code, after the semilocal runs in VASP 6.6.1, with our own scripts for the search, the relaxations and the size correction", "known_error": "As it's run here, against 9 measured levels of interstitials (all in Si or Ge), this method was 0.23 eV off on average, or 20% of the gap (54% at worst), and mostly too high, where guessing mid-gap is 26% off. Any that it didn't find in the gap (2) count as at its edge. That missed our pass mark, since it lacked over a fifth of the levels. It gave no value for 1 more. The tests of the method as it's run here weren't blind: the calculation, and our rules for which values count, were refined after results on those cases had been seen, though nothing was fitted to them."}, "values": {"host_band_gap_eV": 1.14, "stable_charges": [1, 0], "transition_levels": [{"charges": "+1/0", "above_valence_band_eV": 0.89, "below_conduction_band_eV": 0.25, "doubt": "One of its states may have a widely spread carrier, so it is less sure"}]}}}, "agreement": "The functionals r²SCAN+rVV10, HSE06 and DD-RSH-CAM agree that this defect can turn positive (a donor level), and that it is stable at a charge of +1 and 0. A level counts here however deep it is, and needn't dope the crystal. The one level that can be compared is (+1/0): r²SCAN+rVV10, HSE06 and DD-RSH-CAM put it 97%, 80% and 78% of the way up their gaps, and differ by 19% of the gap. In r²SCAN+rVV10 it is taken as shallow, with a hydrogen-like model's depth. These results aren't independent: the hybrids start from r²SCAN+rVV10's structures and spins, or from each other's, and try no other charge, and r²SCAN+rVV10 takes HSE06's band edges.", "formation_energy_from_the_elements_in_mid_gap": {"about": "The guest comes from its element at 0 K, and any atom that it replaces returns to its own, so no compound limits their chemical potentials. The Fermi level is in the middle of HSE06's gap, and each method has its own lowest charge there. The elements have r²SCAN's structures and magnetic orders in each method, but for weak moments and moves worth under 0.05 eV, and any change that r²SCAN found in a larger supercell is added in each. Unless it's noted otherwise, the r²SCAN and rev-vdW-DF2 values are VASP's, shifted by our DFT code's difference from it on single points in r²SCAN. The HSE06 value comes from the same code and supercells as its levels, with no dispersion forces. The rev-vdW-DF2 value comes from single points in VASP on r²SCAN's structures and spins, at each charge within 0.5 eV of the lowest in r²SCAN. HSE06's and rev-vdW-DF2's formation energies haven't been checked against measurements.", "r²SCAN+rVV10": {"program": "VASP, shifted towards our DFT code", "charge": 1, "energy_eV": -0.69}, "HSE06": {"program": "our DFT code", "charge": 1, "energy_eV": -0.55, "by_charge_with_fermi_level_at_valence_band_top_eV": {"+1": -1.16, "0": -0.18}}, "rev-vdW-DF2": {"program": "VASP, shifted towards our DFT code", "charge": 1, "energy_eV": -0.57}, "agreement": {"on_the_sign": "they agree", "spread_eV": 0.14, "spread_as_percent_of_the_mean_size": 23}}, "explaining_quantities": {"about": "These are for the first supercell, and the charges that came out stable, except those whose energy is only an estimate. Each functional relaxes from the last one's structure, and stops once it's predicted to gain under 8 meV more (16 in r²SCAN, after its first step), so distances may be a few hundredths of an Å off its own minimum, or still the last one's. One k-point can split bonds that should be equal, by as much as 6% for a soft centre in a narrow gap, and so a splitting of that size doesn't show a real distortion. A guest's move off its site may be false too. Orbitals are Kohn–Sham ones at the supercell's one k-point, which misses the band edges, and count from that functional's own valence-band top with no correction for the cell's charge, so they aren't transition levels. The nearest atoms needn't all be bonded.", "host_band_edges_on_r²SCAN+rVV10's_structure_with_the_mean_potentials_aligned": {"r²SCAN+rVV10": {"valence_band_top_eV": 0.0, "conduction_band_bottom_eV": 0.86}, "HSE06": {"valence_band_top_eV": -0.25, "conduction_band_bottom_eV": 0.94}}, "host_static_permittivity_in_r²SCAN_principal_values": [8.9, 20.4, 20.4], "r²SCAN+rVV10": {"moments_and_shares": "within VASP's atomic spheres", "by_charge": {"+1": {"no_atom_moved_in_this_functional": true, "nearest_atoms_Å": {"Te": [2.75, 2.75, 2.77, 2.77, 2.78, 2.78]}, "largest_move_of_a_host_atom_Å": 0.1, "the_cell's_moment_μB": 0, "highest_filled_orbital": {"eV": -0.08, "percent_on_the_guest": 0}, "lowest_empty_orbital": {"eV": 1.08, "percent_on_the_guest": 1}}}}, "HSE06": {"moments_and_shares": "Hirshfeld's and Voronoi's, in our DFT code", "by_charge": {"+1": {"no_atom_moved_in_this_functional": true, "nearest_atoms_Å": {"Te": [2.76, 2.77, 2.78, 2.79, 2.8, 2.8]}, "largest_move_of_a_host_atom_Å": 0.1, "the_cell's_moment_μB": 0, "highest_filled_orbital": {"eV": -0.09, "percent_on_the_guest": 0}, "lowest_empty_orbital": {"eV": 1.45, "percent_on_the_guest": 2}}, "0": {"nearest_atoms_Å": {"Te": [2.73, 2.74, 2.75, 2.79, 2.79, 2.8]}, "largest_move_of_a_host_atom_Å": 0.2, "the_cell's_moment_μB": 1, "moment_on_the_guest_μB": 0.0, "highest_filled_orbital": {"eV": 0.58, "percent_on_the_guest": 0}, "lowest_empty_orbital": {"eV": 1.37, "percent_on_the_guest": 2}}}}, "DD-RSH-CAM": {"moments_and_shares": "Hirshfeld's and Voronoi's, in our DFT code", "by_charge": {"+1": {"no_atom_moved_in_this_functional": true, "nearest_atoms_Å": {"Te": [2.76, 2.77, 2.78, 2.78, 2.79, 2.8]}, "largest_move_of_a_host_atom_Å": 0.1, "the_cell's_moment_μB": 0, "highest_filled_orbital": {"eV": -0.07, "percent_on_the_guest": 0}, "lowest_empty_orbital": {"eV": 1.39, "percent_on_the_guest": 2}}, "0": {"nearest_atoms_Å": {"Te": [2.73, 2.74, 2.75, 2.79, 2.79, 2.79]}, "largest_move_of_a_host_atom_Å": 0.19, "the_cell's_moment_μB": 1, "moment_on_the_guest_μB": 0.0, "highest_filled_orbital": {"eV": 0.54, "percent_on_the_guest": 0}, "lowest_empty_orbital": {"eV": 1.32, "percent_on_the_guest": 2}}}}}, "structure": {"host": {"relaxed_in": "r²SCAN+rVV10", "relaxed_by": "our DFT code", "cell": {"a": 3.542, "c": 14.181}, "sites": [["Mo", "2c", "1/3", "2/3", 0.25], ["Te", "4f", "1/3", "2/3", 0.6235]], "starting_structure": "a measured one from the Crystallography Open Database"}, "defect_in_r²SCAN+rVV10": {"supercell_vectors_Å": [[10.627, 0.0, 0.0], [5.313, 9.203, 0.0], [0.0, 0.0, 14.181]], "the_16_nearest_atoms_from_the_guest_by_charge_Å": {"+1": [["Te", 0.02, -2.05, 1.83], ["Te", -1.77, 1.06, 1.83], ["Te", -1.77, -1.02, -1.86], ["Te", 1.8, 1.05, 1.83], ["Te", 1.8, -1.02, -1.86], ["Te", 0.01, 2.07, -1.86], ["Mo", -1.77, -1.01, 3.6], ["Mo", 1.79, -1.02, 3.6], ["Mo", 0.01, 2.07, 3.6], ["Mo", 0.02, -2.04, -3.63], ["Mo", -1.76, 1.05, -3.63], ["Mo", 1.8, 1.04, -3.63], ["Te", -3.52, -2.02, 1.78], ["Te", 3.56, -2.02, 1.79], ["Te", -3.53, 2.05, -1.82], ["Te", 0.01, -4.08, -1.82]]}}}, "notes": {"on all the methods": ["Charges from +1 to −1 were calculated, in a supercell of 54 atoms whose images lie 10.6 Å apart. There, at one mean-value k-point, away from Γ, VASP relaxed 79 defect structures with PBEsol, and then, with r²SCAN+rVV10, the best at each charge that the defect held. A relaxation stops, often at its first step in the second functional, once it is predicted to gain under 4 meV more in the first or 8 meV in the second (16 after its first step), and that gain is counted. One that runs out of steps may have up to 50 meV left. The size correction (after Kumagai and Oba) uses a static permittivity of 9 to 20 by axis. That correction takes the crystal as uniform, and served for the search's comparisons of sites, structures and spins in PBEsol and r²SCAN+rVV10, and for relaxation energies. For the formation energies and levels it was then replaced, in each functional and supercell, by a like correction for a Gaussian charge in a stack of dielectric slabs, one for each layer, with 0.5 Å of vacuum between them and the same overall permittivities. That includes a dipole across the nearest gap between layers, whose size was matched to the far atoms' potentials. None of the tests against measurements used the slabs. Of the structures in PBEsol, 60 began from random places, at charges of +1, 0 and −1, and eight of these came to no usable end. An earlier best structure at each such charge was also relaxed further in PBEsol, towards a tolerance of 0.2 meV. Where PBEsol left other forms near the best there, the lowest few were relaxed in r²SCAN+rVV10 too. Last, four in PBEsol began from the best structure of a nearby charge. That stage found no clearly lower state that is counted. Since the first supercell's size can decide between close structures, two more of them, at a charge of +1, were relaxed in r²SCAN+rVV10 in a larger one too. No clearly lower state came of that.", "Each layer's mean position in its plane was held, since in a supercell one defect can make whole layers slide, as it couldn't in a large crystal.", "Only its likeliest places and some random ones were calculated, so a lower one may have been missed.", "A guest that takes a host atom's site, and leaves that atom between the others, can count as this defect too, but the search often misses such forms. The values aren't compared with those of the two as separate defects, which may cost less.", "Only the nearest neighbours are listed, so longer bonds may be left out.", "Every value leaves out spin–orbit coupling, which in r²SCAN+rVV10 hardly changes the host's gap.", "The host was relaxed with its symmetry kept. On a coarser k-mesh that both codes took, VASP's gap with the supercell's PAW files differs from our DFT code's in HSE06 by −0.004 eV (−0.3%), and in DD-RSH-CAM by +0.008 eV (+0.7%).", "DD-RSH-CAM's share of exact exchange comes from the electronic permittivity in r²SCAN, and wasn't made self-consistent. Fitted to the screening in the random-phase approximation on r²SCAN's bands, its inverse range is 1.32 Å⁻¹.", "The search can still miss a lower structure. In 91 settled defects of a random sample, twelve further random starting structures at each charge that they held lowered the least energy at some Fermi level by over 0.1 eV in 11, in r²SCAN's first supercell. The median of those falls was 0.4 eV (17% of the gap), and the largest 1.9 eV. Counting unstable charges too, 27 of 424 states fell by over 0.1 eV. This record's search had one more round than was tested there, and how often that still misses a structure wasn't measured.", "To scale any error here, 0.1 eV is 8.4% of this crystal's gap in HSE06. The tests and other runs of ours that the methods' notes cite mostly used earlier builds of the programs."], "on r²SCAN+rVV10": ["Aligned by the mean electrostatic potential, HSE06's valence-band top lies 0.25 eV below r²SCAN+rVV10's, and its conduction-band bottom 0.08 eV above r²SCAN+rVV10's, whose gap is 0.86 eV with the supercell's settings. Unless it is said below, a deep level stays put while those edges move, so its depth changes by that edge's shift.", "With r²SCAN+rVV10, VASP also relaxed the states that are stable or nearly so in a larger supercell, of 114 atoms whose images lie 15.4 Å apart, and corrected them likewise. That changed their energies by −0.01 eV at +1 and −0.10 eV at 0. In that cell they and the perfect crystal were last relaxed with four k-points in place of one, which by itself changed their energies by up to 0.01 eV, except that a state with a trapped or a widely spread carrier kept one, and takes that change from a state without it. The results include those changes, while the structures are the first cell's. Any other charge takes the change of the nearest one that was repeated. Counting from the valence-band top, the first cell alone gave (+1/0) shallow, about 0.03 eV from the conduction-band bottom by a hydrogen-like model.", "The level (+1/0) is shallow: no deeper state of its electron was found by a search that began in PBEsol, and a hydrogen-like model with a calculated band mass of 0.53 free-electron masses binds it by roughly 0.03 eV. No negative state was found to be stable in the gap (though the crossing (+1/−1) lies only 0.26 eV inside the conduction band).", "At a charge of +1, it has 6 Te at 2.75 to 2.78 Å.", "At a charge of −1 it or the atoms near it can rearrange, but the best such structure that was found misses being stable by 0.55 eV where it comes nearest: it has 4 Te at 2.51 to 2.56 Å.", "From its element at 0 K, whatever else that would form, it costs 1.59 eV less.", "The chemical potentials rest on energies at 0 K in r²SCAN+rVV10, by our DFT code, of the elements, the host and any competing phases, each relaxed within its symmetry and searched for lower magnetic states in small cells. Those phases were picked from lists of known and predicted crystals by earlier calculations and learned potentials' estimates, so one may have been missed. Unmeasured cells that seem to be only the host with a little of the guest weren't counted."], "on HSE06": ["Our DFT code then relaxed the perfect cell and three of the defect's structures in HSE06, on the same lattice but without dispersion forces. The perfect cell's atoms moved by up to 0.02 Å, which gained 0.13 eV, and the defect's structures were given the same moves beforehand. The valence-band top and the gap of 1.21 eV are HSE06's by our DFT code for the crystal's own cell, whose atoms were relaxed likewise, but on a k-mesh and with its symmetry kept. That widened the gap by 0.02 eV.", "A carrier that is widely spread in r²SCAN isn't shown to be localised in the hybrid. Such an electron's level is less sure.", "At each structure's end our DFT code searched for a lower electronic state, with the net spin free. The atoms were held in that search, so it can miss a state that is lower only once they have moved. At a charge of −1 it found a state 0.31 eV lower, with a net moment of 2.0 μB, which isn't counted, since the host's atoms take moments in it.", "With r²SCAN+rVV10, VASP also relaxed the states that are stable or nearly so in a larger supercell, of 114 atoms whose images lie 15.4 Å apart, and corrected them likewise. That changed their energies by −0.01 eV at +1 and −0.10 eV at 0. In that cell they and the perfect crystal were last relaxed with four k-points in place of one, which by itself changed their energies by up to 0.01 eV, except that a state with a trapped or a widely spread carrier kept one, and takes that change from a state without it. HSE06 wasn't run in that cell, and its energies at those charges are given the same changes. Any other charge takes the change of the nearest one that was repeated.", "As the Fermi level rises through the gap, the defect's charge goes from +1 to 0. (+1/0) lies 0.97 eV above the valence-band top and 0.24 eV below the conduction-band bottom. No negative state was found to be stable in the gap (though the crossing (0/−1) lies only 0.45 eV inside the conduction band).", "Counting from the valence-band top, the study from r²SCAN+rVV10's energies, in HSE06's gap of 1.19 eV on r²SCAN's structure, has (+1/0) shallow, about 0.03 eV from the conduction-band bottom by a hydrogen-like model.", "At a charge of +1, it has 6 Te at 2.76 to 2.80 Å. At a charge of 0, with one unpaired electron and 76% of the atoms' spin on three Mo, it has 6 Te at 2.73 to 2.80 Å.", "At a charge of −1 it can rearrange, but the best such structure that was found misses being stable by 0.45 eV where it comes nearest: it has 4 Te at 2.52 to 2.57 Å.", "The defect's own relaxation in HSE06 gained 0.00 eV at +1, 0.13 eV at 0 and 0.02 eV at −1.", "The following capture's numbers are only for information, and aren't settled, since a carrier has a wide orbital, which so small a cell confines. At a charge of 0 the defect can capture a hole from the valence-band top, which frees 0.97 eV. The atoms then move, by 3.1 amu^½ Å in mass-weighted distance, and give 0.25 eV to phonons, so the emission peaks at 0.72 eV. By the forces that set off that motion, the phonons' mean energy is 21 meV, and so the Huang–Rhys factor is 12. That makes the band 0.17 eV wide at half its height in the cold, and 0.28 eV at 300 K. The two states' parabolas cross 0.51 eV up, which is the classical barrier to capture without light. Any error in HSE06's gap passes into these energies."], "on DD-RSH-CAM": ["Our DFT code then relaxed the perfect cell and three of the defect's structures in DD-RSH-CAM, on the same lattice but without dispersion forces. The perfect cell's atoms moved by up to 0.02 Å, which gained 0.09 eV, and the defect's structures were given the same moves beforehand. The valence-band top and the gap of 1.14 eV are DD-RSH-CAM's by our DFT code for the crystal's own cell, whose atoms were relaxed likewise, but on a k-mesh and with its symmetry kept. That widened the gap by 0.01 eV. DD-RSH-CAM's share of exact exchange falls from 100% at short range to 6% at long range, which is the inverse of the crystal's electronic permittivity, and is half way between at 0.4 Å. Where a band edge is made of d levels whose shell isn't full, DD-RSH-CAM's gap can be far too wide: by 1 to 3 eV in the monoxides from MnO to NiO (Liu et al., 2020, J. Phys.: Condens. Matter 32, 015502). In our tests it is 0.7 eV too wide in TiO₂, whose shell is empty, and in LiCoO₂, whose cobalt has no moment, it is 6.5 eV where HSE06 gives 4.2.", "A carrier that is widely spread in r²SCAN isn't shown to be localised in the hybrid. Such an electron's level is less sure.", "At each structure's end our DFT code searched for a lower electronic state, with the net spin free. The atoms were held in that search, so it can miss a state that is lower only once they have moved. At a charge of −1 it found a state 0.35 eV lower, with a net moment of 2.0 μB, which isn't counted, since the host's atoms take moments in it.", "With r²SCAN+rVV10, VASP also relaxed the states that are stable or nearly so in a larger supercell, of 114 atoms whose images lie 15.4 Å apart, and corrected them likewise. That changed their energies by −0.01 eV at +1 and −0.10 eV at 0. In that cell they and the perfect crystal were last relaxed with four k-points in place of one, which by itself changed their energies by up to 0.01 eV, except that a state with a trapped or a widely spread carrier kept one, and takes that change from a state without it. DD-RSH-CAM wasn't run in that cell, and its energies at those charges are given the same changes. Any other charge takes the change of the nearest one that was repeated.", "As the Fermi level rises through the gap, the defect's charge goes from +1 to 0. (+1/0) lies 0.89 eV above the valence-band top and 0.25 eV below the conduction-band bottom. No negative state was found to be stable in the gap (though the crossing (0/−1) lies only 0.49 eV inside the conduction band).", "Counting from the valence-band top, the study from r²SCAN+rVV10's energies, in HSE06's gap of 1.2 eV, has (+1/0) shallow, about 0.03 eV from the conduction-band bottom by a hydrogen-like model.", "At a charge of +1, it has 6 Te at 2.76 to 2.80 Å. At a charge of 0, with one unpaired electron and 70% of the atoms' spin on three Mo, it has 6 Te at 2.73 to 2.79 Å.", "At a charge of −1 it can rearrange, but the best such structure that was found misses being stable by 0.49 eV where it comes nearest: it has 4 Te at 2.52 to 2.56 Å.", "The defect's own relaxation in DD-RSH-CAM gained 0.00 eV at +1, 0.12 eV at 0 and 0.01 eV at −1.", "The following capture's numbers are only for information, and aren't settled, since a carrier has a wide orbital, which so small a cell confines. At a charge of 0 the defect can capture a hole from the valence-band top, which frees 0.89 eV. The atoms then move, by 3.0 amu^½ Å in mass-weighted distance, and give 0.23 eV to phonons, so the emission peaks at 0.66 eV. By the forces that set off that motion, the phonons' mean energy is 21 meV, and so the Huang–Rhys factor is 11. That makes the band 0.16 eV wide at half its height in the cold, and 0.26 eV at 300 K. The two states' parabolas cross 0.49 eV up, which is the classical barrier to capture without light. Any error in DD-RSH-CAM's gap passes into these energies."]}, "run_times": ["HSE06 single point, with a search for lower states, in our DFT code, 2 runs (54 to 55 atoms): 196 to 1,432 s each on 8 vCPUs (AMD EPYC, Intel Xeon).", "HSE06 relaxation, with a search for lower states, in our DFT code, 4 runs (54 to 55 atoms): 411 to 5,157 s each on 8 vCPUs (AMD EPYC, Intel Xeon).", "HSE06 band edges of the host in our DFT code (6 atoms): 5 s on 16 vCPUs (AMD EPYC).", "HSE06 relaxation of the host's own cell in our DFT code (6 atoms): 12 s on 8 vCPUs (AMD EPYC).", "HSE06 band edges of the host in our DFT code (6 atoms): 23 s on 8 vCPUs (Intel Xeon).", "DD-RSH-CAM single point, with a search for lower states, in our DFT code, 2 runs (54 to 55 atoms): 179 to 838 s each on 8 vCPUs (AMD EPYC, Intel Xeon).", "DD-RSH-CAM relaxation, with a search for lower states, in our DFT code, 4 runs (54 to 55 atoms): 408 to 4,538 s each on 8 vCPUs (AMD EPYC, Intel Xeon).", "DD-RSH-CAM band edges of the host in our DFT code (6 atoms): 8 s on 16 vCPUs (AMD EPYC).", "DD-RSH-CAM relaxation of the host's own cell in our DFT code (6 atoms): 12 s on 8 vCPUs (AMD EPYC).", "DD-RSH-CAM band edges of the host in our DFT code (6 atoms): 22 s on 8 vCPUs (Intel Xeon).", "HSE06 single point of a reference in our DFT code (1 atoms): 7 s on 8 vCPUs (AMD EPYC).", "r²SCAN+rVV10 single point, with a search for lower states, in our DFT code, 2 runs (54 to 55 atoms): 230 to 716 s each on 8 vCPUs (Intel Xeon).", "r²SCAN+rVV10 single point of a reference in our DFT code (1 atoms): 7 s on 8 vCPUs (Intel Xeon)."]}